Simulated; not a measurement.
{"formula": "ScAgAu2Al2", "space_group": "P-3m1", "property": "orbital make-up of the electronic states", "method": {"name": "r²SCAN, with Löwdin's projections of the states", "program": "our DFT code", "known_error": "In our tests on 61 crystals, our DFT code and VASP agreed within 0.05 eV on a centre and 1 point on a share nine times in ten, but another choice of orbitals often changes a share by 10 to 60% of itself, and typically moves a centre by 0.1 eV, or by 0.3 for an early metal's d and 0.7 for a metal's p."}, "notes": ["Our DFT code projects the states on free atoms' orbitals, made orthogonal by Löwdin's method, and our own script averages over energy, so counts and shares are approximate.", "A shell's centre is the mean energy of the middle 80% of its filled states, over all its element's atoms, and its marks are the means around their 10% and 90% points. Its count includes its share of the bonds, so a formally empty shell has one too.", "Energies are from the Fermi level, and states are counted down to −12 eV, or −17 for Sc 3d and Al 3p. A shell may have gaps between its marks, so its centre is a mean and needn't be a level. Weight in a distant band can pull a mark far out, and the centre too.", "Densities of states are of both spins, and are converged to about 5%, except beside narrow peaks and in dips. Those at the Fermi level are averaged over about 0.1 eV, so beside a steep edge they take in its tail.", "The rest of the states lies in shells that aren't named, such as most elements' outer s, or in no orbital, as between the atoms. Most metals' empty p shells aren't projected on, so their neighbours' counts and shares take in part of that weight.", "The d shell of Sc is wide enough to take in part of the neighbours' states, so its weight in the filled states and at the Fermi level can be too high.", "These states are calculated without spin–orbit coupling, which would split Au 5d."], "structure": {"cell": {"a": 4.446, "c": 6.085}, "sites": [["Sc", "1a", 0, 0, 0], ["Ag", "1b", 0, 0, 0.5], ["Au", "2d", "1/3", "2/3", 0.2422], ["Al", "2d", "1/3", "2/3", 0.7061]], "relaxed_in": "r²SCAN", "starting_structure": "a calculated one from the Alexandria database"}, "values": {"filled_shells": {"Sc 3d": {"electrons_per_atom": 1.9, "centre_eV": -2.22, "lower_mark_eV": -6.4, "upper_mark_eV": -0.2}, "Ag 4d": {"electrons_per_atom": 9.8, "centre_eV": -5.53, "lower_mark_eV": -6.9, "upper_mark_eV": -4.2}, "Au 5d": {"electrons_per_atom": 9.6, "centre_eV": -5.65, "lower_mark_eV": -6.8, "upper_mark_eV": -4.3}, "Al 3p": {"electrons_per_atom": 2.5, "centre_eV": -3.81, "lower_mark_eV": -7.5, "upper_mark_eV": -0.7}}, "states_at_the_fermi_level_per_eV_per_atom": 0.43, "mean_states_per_eV_per_atom_in_ranges_from_the_fermi_level": {"−1.5 to 0 eV": 0.36, "−0.3 to 0 eV": 0.42, "0 to 0.3 eV": 0.42, "0 to 1.5 eV": 0.4}, "shares_at_the_fermi_level_percent": {"Sc 3d": 44, "Al 3p": 29, "Au 5d": 7, "Ag 4d": 3, "the rest": 17}, "states_at_the_fermi_level_per_eV_per_atom_of_its_element": {"Sc 3d": 1.13, "Ag 4d": 0.077, "Au 5d": 0.097, "Al 3p": 0.38}}, "ground_state": {"method": "r²SCAN", "program": "our DFT code", "energy_above_hull_meV_per_atom": 39, "magnetic_order": "none"}, "notes_on_the_results": {"notes": ["Within 1.5 eV of the Fermi level the density of states, per eV and atom and averaged over about 0.1 eV, is highest (0.48) at +0.60 eV. Within 1.5 eV of the Fermi level it is lowest (0.32) at +1.10 eV."]}, "run_times": {"this_property": ["Our DFT code, r²SCAN single point with density of states (6 atoms, 486 k-points, 3,179-point k-mesh for the density of states): 10 s on 16 vCPUs (AMD EPYC)."]}}